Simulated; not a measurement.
{"formula": "VRh3", "space_group": "Pm-3m", "property": "Bader charges", "method": {"name": "r²SCAN, with Bader's analysis of the density", "program": "our DFT code", "known_error": "In our tests on over 100 crystals, our DFT code's and VASP's mean charges of an element differed by 0.01 e in the median, and by about 0.3 e at most, in perchlorates, where our DFT code's match a calculation with all the electrons."}, "notes": ["A Bader charge is not an oxidation state: in a salt it's usually smaller, and in an alloy it also counts how the atoms share the space.", "Our own script averages the atoms' charges, and gives any maximum of the density on a bond between two like atoms of a non-metal or metalloid to those atoms.", "Electrons between the atoms, as in an electride, count as an atom's unless the density has a maximum there.", "The remaining notes are on the crystal's structure and ground state.", "A real form can lie above another if it is made at high pressure or temperature. DFT can also misrank two forms, as r²SCAN puts rutile above anatase, and hcp Co above bcc."], "caution": "The crystal's structure or ground state is in some doubt; see the notes after the results.", "structure": {"cell": {"a": 3.774}, "sites": [["V", "1a", 0, 0, 0], ["Rh", "3c", 0, 0.5, 0.5]], "relaxed_in": "r²SCAN", "starting_structure": "a measured one from the Crystallography Open Database"}, "values": {"mean_charges_e": {"V": 1.29, "Rh": -0.43}, "mean_basin_volumes_Å3": {"V": 9.1, "Rh": 14.9}}, "ground_state": {"method": "r²SCAN", "program": "our DFT code", "energy_above_hull_meV_per_atom": 9, "magnetic_order": "none"}, "notes_on_the_results": {"notes": ["The remaining notes are on the crystal's structure and ground state.", "The crystal lies 9 meV per atom above another structure of this formula, one from the Materials Project in space group P6_3/mmc."]}, "run_times": {"this_property": ["Our DFT code, r²SCAN single point with Bader charges (4 atoms, 4,000 k-points): 6 s on 4 vCPUs (AMD EPYC)."]}}